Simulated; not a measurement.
{"formula": "WRu3", "space_group": "P-6m2", "property": "electric field gradients and quadrupole couplings", "method": {"name": "r²SCAN", "program": "dft", "known_error": "In our tests on 74 crystals, 83 quadrupole couplings of various elements lay typically 10% from the measured ones, and within 25% four times in five, though small ones can be far off."}, "notes": ["The gradients are for atoms at rest. Vzz is the tensor's principal value of largest size. A coupling is the size of eQVzz/h, for the isotope's tabulated quadrupole moment Q (Stone, IAEA, INDC(NDS)-0833, 2021). A site's number counts its element's sites in the structure's order.", "Spin–orbit coupling is left out, which can move the gradients at and beside W. In our tests it moved some heavy elements' by next to nothing, and Bi's in Bi₂Se₃ by over half.", "We haven't compared a gradient at W with measurement, so the known error doesn't cover it."], "caution": "Some of these results are doubtful; see the notes after them.", "values": {"sites": {"W": {"Vzz_1e21_V_per_m2": 2.15, "asymmetry": 0.0}, "Ru1": {"Vzz_1e21_V_per_m2": -2.89, "asymmetry": 0.0, "Vzz_axis": "along c", "isotope": "101Ru", "quadrupole_coupling_size_MHz": 32.2, "highest_NQR_line_MHz": 9.65}, "Ru2": {"Vzz_1e21_V_per_m2": -3.07, "asymmetry": 0.0, "Vzz_axis": "along c", "isotope": "101Ru", "quadrupole_coupling_size_MHz": 34.2, "highest_NQR_line_MHz": 10.2}}}, "structure": {"cell": {"a": 2.737, "c": 8.707}, "sites": [["W", "1a", 0, 0, 0], ["Ru", "1b", 0, 0, 0.5], ["Ru", "2h", "1/3", "2/3", 0.2563]], "relaxed_in": "r²SCAN", "starting_structure": "an ordered model of a disordered alloy, made by putting other elements into a structure from the Materials Project or the Crystallography Open Database and relaxing it with the learned potential PET-OMat"}, "ground_state": {"method": "r²SCAN", "program": "dft", "energy_above_hull_meV_per_atom": 131, "magnetic_order": "none"}, "notes_on_the_results": {"notes": ["By Löwdin's projections, Ru1's d orbitals hold 7.19 electrons, and dxy + dx²−y² − (dxz + dyz)/2 − dz² is 0.00, with z along the axis of Vzz; Ru2's d orbitals hold 7.22 electrons, and dxy + dx²−y² − (dxz + dyz)/2 − dz² is −0.03, with z along the axis of Vzz. These counts move charge from anions to cations, so they compare only between sites with like neighbours, and to about 0.03 electron. A positive imbalance makes Vzz more positive, but uneven p orbitals, which aren't counted, often outweigh it.", "At W, a coarser mesh of k-points may change the gradient by up to a quarter, or by 0.04 × 10²¹ V/m² where it is small.", "The remaining notes are on the crystal's structure and ground state.", "The crystal lies 131 meV per atom above another structure of this formula, one from the Materials Project in space group P6_3/mmc."]}, "run_times": {"this_property": ["r²SCAN single point with electric field gradients (4 atoms, 21,853 k-points): 17 s on 16 vCPUs (AMD EPYC).", "r²SCAN single point with electric field gradients (4 atoms, 9,000 k-points): 24 s on 4 vCPUs (AMD EPYC).", "r²SCAN single point (4 atoms, 4,608 k-points): 21 s on 4 vCPUs (AMD EPYC).", "Together these used 7.5 vCPU-minutes."]}}